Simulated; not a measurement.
{"material": "β-Al₁.₅Ga₀.₅O₃/β-Al₀.₂₅In₀.₂₅Ga₁.₅O₃ on β-Al₀.₅Ga₁.₅O₃(010)", "family": "junctions of β-Ga₂O₃'s alloys", "design": {"substrate": "beta-Al0.5Ga1.5O3", "face": "010", "first": "beta-Al1.5Ga0.5O3", "second": "beta-Al0.25In0.25Ga1.5O3"}, "junction": "β-Al₁.₅Ga₀.₅O₃/β-Al₀.₂₅In₀.₂₅Ga₁.₅O₃ on β-Al₀.₅Ga₁.₅O₃(010)", "structure": "β-gallia", "substrate": "β-Al₀.₅Ga₁.₅O₃", "face": "(010)", "method": {"program": "dft", "version": "0.2.0 for most permittivities and relaxations of superlattices", "settings": "PAW at 520 eV. Each layer is relaxed in r²SCAN as a strained bulk crystal. Its band edges are those of a dielectric-dependent hybrid, which is PBE0 with its share of exact exchange set once to the inverse of the layer's electronic permittivity in r²SCAN. r²SCAN adds the shifts from a finer k-mesh and from spin–orbit coupling. The potentials at the atoms of an r²SCAN superlattice line up the two layers, whose middles are held while the interfaces relax, and the barriers are the mean of its two interfaces'."}, "check_against_measurements": {"summary": "The barrier for electrons was compared with 10 measured junctions of β-(Al,Ga)₂O₃ on β-Ga₂O₃ (Bhuiyan et al., 2020, 2021 and 2023; Wakabayashi et al., 2018), each a valence offset from photoemission plus measured gaps, with up to 52% Al, which was rounded to eighths. Its mean error was 0.07 eV in a value and 0.12 eV in a change between two junctions, but nine of the ten come from one laboratory and are uncertain by 0.15 to 0.2 eV, and four are on (100), which isn't offered here since its calculated value depends by up to 0.2 eV on where the alloy's cell is cut. The barrier for holes, on which the type of alignment rests, failed its check, and the face's effect, alloys with In or more Al, other substrates and the gaps are unchecked.", "properties": {"barrier for electrons": {"bar": "met", "least_change_taken_as_resolved": "0.2 eV"}}, "failed": {"barrier for holes": "an error in a change of 0.133 eV, against a bar of 0.06 and 0.125 for predicting no change"}}, "warnings": "An alloy is one small ordered cell, the interfaces are undoped, and the atoms don't vibrate. Whether a layer could be grown, or would relax its strain, separate or take another structure, is untested.", "definitions": "The barrier for electrons is the second layer's conduction edge less the first's, and that for holes is the first's valence edge less the second's. Of the four methods, the last is the result, and the only one that the check against measurements speaks of. The substrate only sets the lattice in the plane. Strain is positive under tension, against a lattice that in an alloy is interpolated linearly between calculated ones.", "barriers_from_the_first_layer_into_the_second_eV": {"r²SCAN": {"electrons": -1.435, "holes": 0.213}, "HSE06": {"electrons": -1.388, "holes": 0.158}, "dielectric-dependent hybrid": {"electrons": -1.565, "holes": -0.161}, "that hybrid with spin–orbit coupling": {"electrons": -1.565, "holes": -0.161}}, "calculated_alignment": "straddling (type I)", "layers": [{"material": "β-Al₁.₅Ga₀.₅O₃", "is_an_ordered_model_of_an_alloy": true, "strains_along_the_cell_vectors_in_the_plane_percent": [1.66, 1.87], "principal_strains_in_the_plane_percent": [1.64, 1.95], "strain_along_the_growth_percent": -1.19, "mean_bonds_A": {"Al–O": 1.942, "Al–O in tetrahedra": 1.783, "Ga–O in tetrahedra": 1.85}, "electronic_permittivity_r2scan": 3.17, "share_of_exact_exchange": 0.315, "orbitals_of_the_edges_r2scan": {"valence": {"O 2p": 0.979, "Al 3p": 0.01}, "conduction": {"O 2s": 0.289, "O 2p": 0.088, "Al 3s": 0.257, "Al 3p": 0.016, "Ga 4s": 0.338, "Ga 4p": 0.011}}, "gap_eV": {"r²SCAN": 4.227, "HSE06": 5.354, "dielectric-dependent hybrid": 6.784, "that hybrid with spin–orbit coupling": 6.785}, "structure_before_relaxing_A": {"symbols": ["O", "O", "O", "O", "O", "O", "O", "O", "O", "O", "O", "O", "Al", "Al", "Al", "Al", "Al", "Al", "Ga", "Ga"], "cell": [[5.761, 0.0, 0.0], [-2.910677, 11.787965, 0.0], [0.0, 0.0, 2.910831]], "positions": [[0.153448, 1.945014, 0.0], [2.739896, 2.039318, 0.0], [0.036881, 5.846831, 0.0], [2.813442, 5.941134, 0.0], [0.110427, 9.748647, 0.0], [2.696875, 9.842951, 0.0], [4.26878, 0.047152, 1.455416], [1.565766, 3.854665, 1.455416], [4.152213, 3.948968, 1.455416], [-1.30189, 7.838997, 1.455416], [1.284557, 7.933301, 1.455416], [-1.418457, 11.740813, 1.455416], [2.962416, 4.007908, 0.0], [-0.112093, 7.780057, 0.0], [1.343246, 1.886074, 1.455416], [1.507077, 9.901891, 1.455416], [4.318034, 1.060917, 0.0], [-1.467711, 10.727048, 0.0], [-0.012373, 4.833066, 1.455416], [2.862695, 6.954899, 1.455416]]}, "structure_after_relaxing_A": {"symbols": ["O", "O", "O", "O", "O", "O", "O", "O", "O", "O", "O", "O", "Al", "Al", "Al", "Al", "Al", "Al", "Ga", "Ga"], "cell": [[5.761, 0.0, 0.0], [-2.910677, 11.787965, 0.0], [0.0, 0.0, 2.906901]], "positions": [[0.172208, 1.83934, -0.0], [2.764021, 2.012261, 0.0], [0.044659, 5.925891, 0.0], [2.805664, 5.862074, 0.0], [0.086302, 9.775704, 0.0], [2.678115, 9.948625, 0.0], [4.261404, 0.073533, 1.45345], [1.567933, 3.783559, 1.45345], [4.115881, 3.944829, 1.45345], [-1.265559, 7.843136, 1.45345], [1.28239, 8.004406, 1.45345], [-1.411081, 11.714432, 1.45345], [2.924629, 3.976381, 0.0], [-0.074306, 7.811584, 0.0], [1.371791, 1.814563, 1.45345], [1.478532, 9.973402, 1.45345], [4.32765, 1.067733, 0.0], [-1.477327, 10.720232, 0.0], [-0.018378, 4.812423, 1.45345], [2.868701, 6.975542, 1.45345]]}}, {"material": "β-Al₀.₂₅In₀.₂₅Ga₁.₅O₃", "is_an_ordered_model_of_an_alloy": true, "strains_along_the_cell_vectors_in_the_plane_percent": [-1.32, -1.92], "principal_strains_in_the_plane_percent": [-2.28, -1.18], "strain_along_the_growth_percent": 1.05, "mean_bonds_A": {"In–O": 2.124, "Ga–O": 1.997, "Al–O": 1.944, "Ga–O in tetrahedra": 1.837}, "electronic_permittivity_r2scan": 3.68, "share_of_exact_exchange": 0.271, "orbitals_of_the_edges_r2scan": {"valence": {"O 2p": 0.985, "Ga 3d": 0.011}, "conduction": {"O 2s": 0.309, "O 2p": 0.039, "In 5s": 0.117, "Ga 4s": 0.486, "Ga 4p": 0.009, "Al 3s": 0.038}}, "gap_eV": {"r²SCAN": 3.006, "HSE06": 4.125, "dielectric-dependent hybrid": 5.058, "that hybrid with spin–orbit coupling": 5.059}, "structure_before_relaxing_A": {"symbols": ["O", "O", "O", "O", "O", "O", "O", "O", "O", "O", "O", "O", "In", "Ga", "Ga", "Al", "Ga", "Ga", "Ga", "Ga"], "cell": [[5.761, 0.0, 0.0], [-2.910677, 11.787965, 0.0], [0.0, 0.0, 3.102284]], "positions": [[0.153448, 1.945014, 0.0], [2.739896, 2.039318, 0.0], [0.036881, 5.846831, 0.0], [2.813442, 5.941134, 0.0], [0.110427, 9.748647, 0.0], [2.696875, 9.842951, 0.0], [4.26878, 0.047152, 1.551142], [1.565766, 3.854665, 1.551142], [4.152213, 3.948968, 1.551142], [-1.30189, 7.838997, 1.551142], [1.284557, 7.933301, 1.551142], [-1.418457, 11.740813, 1.551142], [2.962416, 4.007908, 0.0], [-0.112093, 7.780057, 0.0], [1.343246, 1.886074, 1.551142], [1.507077, 9.901891, 1.551142], [4.318034, 1.060917, 0.0], [-1.467711, 10.727048, 0.0], [-0.012373, 4.833066, 1.551142], [2.862695, 6.954899, 1.551142]]}, "structure_after_relaxing_A": {"symbols": ["O", "O", "O", "O", "O", "O", "O", "O", "O", "O", "O", "O", "In", "Ga", "Ga", "Al", "Ga", "Ga", "Ga", "Ga"], "cell": [[5.761, 0.0, 0.0], [-2.910677, 11.787965, 0.0], [0.0, 0.0, 3.102276]], "positions": [[0.102936, 1.819482, 0.0], [2.674325, 1.872551, 0.0], [0.084745, 5.93167, 0.0], [2.860837, 6.135636, 0.0], [0.150117, 9.795864, 0.0], [2.62812, 9.835543, 0.0], [4.267957, -0.056268, 1.551138], [1.483926, 3.790269, 1.551138], [4.33244, 3.910696, 1.551138], [-1.252485, 7.94404, 1.551138], [1.291101, 8.042142, 1.551138], [-1.470446, 11.649114, 1.551138], [2.97279, 4.01959, 0.0], [-0.076445, 7.84991, 0.0], [1.263636, 1.768057, 1.551138], [1.490759, 9.916997, 1.551138], [4.266563, 0.931609, 0.0], [-1.500142, 10.665137, 0.0], [0.043451, 4.934636, 1.551138], [2.889044, 7.122979, 1.551138]]}}], "superlattice": {"thicknesses_A": {"β-Al₀.₂₅In₀.₂₅Ga₁.₅O₃": 10.9, "β-Al₁.₅Ga₀.₅O₃": 10.2}, "atoms_held": [2, 5, 9, 12, 16, 19, 22, 25, 29, 32, 36, 39, 44, 47, 50, 53, 58, 61, 64, 67, 71, 74, 78, 81, 85, 88, 93, 96, 100, 103, 107, 110, 113, 116, 121, 124, 127, 130, 135, 138], "structure_before_relaxing_A": {"symbols": ["O", "O", "O", "O", "O", "O", "O", "O", "O", "O", "O", "O", "O", "O", "O", "O", "O", "O", "O", "O", "O", "O", "O", "O", "O", "O", "O", "O", "O", "O", "O", "O", "O", "O", "O", "O", "O", "O", "O", "O", "O", "O", "In", "In", "In", "In", "Ga", "Ga", "Ga", "Ga", "Ga", "Ga", "Al", "Al", "Al", "Al", "Ga", "Ga", "Ga", "Ga", "Ga", "Ga", "Ga", "Ga", "Ga", "Ga", "Ga", "Ga", "Ga", "Ga", "O", "O", "O", "O", "O", "O", "O", "O", "O", "O", "O", "O", "O", "O", "O", "O", "O", "O", "O", "O", "O", "O", "O", "O", "O", "O", "O", "O", "O", "O", "O", "O", "O", "O", "O", "O", "O", "O", "O", "O", "O", "O", "Al", "Al", "Al", "Al", "Al", "Al", "Al", "Al", "Al", "Al", "Al", "Al", "Al", "Al", "Al", "Al", "Al", "Al", "Al", "Al", "Al", "Ga", "Ga", "Ga", "Ga", "Ga", "Ga", "Ga"], "cell": [[5.761, 0.0, 0.0], [-2.910677, 11.787965, 0.0], [0.0, 0.0, 21.03212]], "positions": [[0.102936, 1.819482, 0.0], [0.102936, 1.819482, 3.102276], [0.102936, 1.819482, 6.204552], [0.102936, 1.819482, 9.306828], [2.674325, 1.872551, 3.102276], [2.674325, 1.872551, 6.204552], [2.674325, 1.872551, 9.306828], [0.084745, 5.93167, 0.0], [0.084745, 5.93167, 3.102276], [0.084745, 5.93167, 6.204552], [0.084745, 5.93167, 9.306828], [2.860837, 6.135636, 3.102276], [2.860837, 6.135636, 6.204552], [2.860837, 6.135636, 9.306828], [0.150117, 9.795864, 0.0], [0.150117, 9.795864, 3.102276], [0.150117, 9.795864, 6.204552], [0.150117, 9.795864, 9.306828], [2.62812, 9.835543, 3.102276], [2.62812, 9.835543, 6.204552], [2.62812, 9.835543, 9.306828], [1.35728, 11.731697, 1.551138], [1.35728, 11.731697, 4.653414], [1.35728, 11.731697, 7.75569], [1.483926, 3.790269, 1.551138], [1.483926, 3.790269, 4.653414], [1.483926, 3.790269, 7.75569], [1.483926, 3.790269, 10.857966], [4.33244, 3.910696, 1.551138], [4.33244, 3.910696, 4.653414], [4.33244, 3.910696, 7.75569], [-1.252485, 7.94404, 1.551138], [-1.252485, 7.94404, 4.653414], [-1.252485, 7.94404, 7.75569], [-1.252485, 7.94404, 10.857966], [1.291101, 8.042142, 1.551138], [1.291101, 8.042142, 4.653414], [1.291101, 8.042142, 7.75569], [-1.470446, 11.649114, 1.551138], [-1.470446, 11.649114, 4.653414], [-1.470446, 11.649114, 7.75569], [-1.470446, 11.649114, 10.857966], [2.97279, 4.01959, 0.0], [2.97279, 4.01959, 3.102276], [2.97279, 4.01959, 6.204552], [2.97279, 4.01959, 9.306828], [-0.076445, 7.84991, 3.102276], [-0.076445, 7.84991, 6.204552], [-0.076445, 7.84991, 9.306828], [1.263636, 1.768057, 1.551138], [1.263636, 1.768057, 4.653414], [1.263636, 1.768057, 7.75569], [1.490759, 9.916997, 1.551138], [1.490759, 9.916997, 4.653414], [1.490759, 9.916997, 7.75569], [1.490759, 9.916997, 10.857966], [4.266563, 0.931609, 0.0], [4.266563, 0.931609, 3.102276], [4.266563, 0.931609, 6.204552], [4.266563, 0.931609, 9.306828], [-1.500142, 10.665137, 3.102276], [-1.500142, 10.665137, 6.204552], [-1.500142, 10.665137, 9.306828], [0.043451, 4.934636, 1.551138], [0.043451, 4.934636, 4.653414], [0.043451, 4.934636, 7.75569], [2.889044, 7.122979, 1.551138], [2.889044, 7.122979, 4.653414], [2.889044, 7.122979, 7.75569], [2.889044, 7.122979, 10.857966], [0.172208, 1.83934, 12.311417], [0.172208, 1.83934, 15.218318], [0.172208, 1.83934, 18.125219], [2.764021, 2.012261, 12.311417], [2.764021, 2.012261, 15.218318], [2.764021, 2.012261, 18.125219], [2.764021, 2.012261, 0.0], [0.044659, 5.925891, 12.311417], [0.044659, 5.925891, 15.218318], [0.044659, 5.925891, 18.125219], [2.805664, 5.862074, 12.311417], [2.805664, 5.862074, 15.218318], [2.805664, 5.862074, 18.125219], [2.805664, 5.862074, 0.0], [0.086302, 9.775704, 12.311417], [0.086302, 9.775704, 15.218318], [0.086302, 9.775704, 18.125219], [2.678115, 9.948625, 12.311417], [2.678115, 9.948625, 15.218318], [2.678115, 9.948625, 18.125219], [2.678115, 9.948625, 0.0], [4.261404, 0.073533, 10.857966], [4.261404, 0.073533, 13.764867], [4.261404, 0.073533, 16.671768], [4.261404, 0.073533, 19.578669], [1.567933, 3.783559, 13.764867], [1.567933, 3.783559, 16.671768], [1.567933, 3.783559, 19.578669], [4.115881, 3.944829, 10.857966], [4.115881, 3.944829, 13.764867], [4.115881, 3.944829, 16.671768], [4.115881, 3.944829, 19.578669], [-1.265559, 7.843136, 13.764867], [-1.265559, 7.843136, 16.671768], [-1.265559, 7.843136, 19.578669], [1.28239, 8.004406, 10.857966], [1.28239, 8.004406, 13.764867], [1.28239, 8.004406, 16.671768], [1.28239, 8.004406, 19.578669], [-1.411081, 11.714432, 13.764867], [-1.411081, 11.714432, 16.671768], [-1.411081, 11.714432, 19.578669], [2.924629, 3.976381, 12.311417], [2.924629, 3.976381, 15.218318], [2.924629, 3.976381, 18.125219], [-0.074306, 7.811584, 12.311417], [-0.074306, 7.811584, 15.218318], [-0.074306, 7.811584, 18.125219], [-0.074306, 7.811584, 0.0], [1.371791, 1.814563, 10.857966], [1.371791, 1.814563, 13.764867], [1.371791, 1.814563, 16.671768], [1.371791, 1.814563, 19.578669], [1.478532, 9.973402, 13.764867], [1.478532, 9.973402, 16.671768], [1.478532, 9.973402, 19.578669], [4.32765, 1.067733, 12.311417], [4.32765, 1.067733, 15.218318], [4.32765, 1.067733, 18.125219], [-1.477327, 10.720232, 12.311417], [-1.477327, 10.720232, 15.218318], [-1.477327, 10.720232, 18.125219], [-1.477327, 10.720232, 0.0], [-0.018378, 4.812423, 10.857966], [-0.018378, 4.812423, 13.764867], [-0.018378, 4.812423, 16.671768], [-0.018378, 4.812423, 19.578669], [2.868701, 6.975542, 13.764867], [2.868701, 6.975542, 16.671768], [2.868701, 6.975542, 19.578669]]}, "structure_after_relaxing_A": {"symbols": ["O", "O", "O", "O", "O", "O", "O", "O", "O", "O", "O", "O", "O", "O", "O", "O", "O", "O", "O", "O", "O", "O", "O", "O", "O", "O", "O", "O", "O", "O", "O", "O", "O", "O", "O", "O", "O", "O", "O", "O", "O", "O", "In", "In", "In", "In", "Ga", "Ga", "Ga", "Ga", "Ga", "Ga", "Al", "Al", "Al", "Al", "Ga", "Ga", "Ga", "Ga", "Ga", "Ga", "Ga", "Ga", "Ga", "Ga", "Ga", "Ga", "Ga", "Ga", "O", "O", "O", "O", "O", "O", "O", "O", "O", "O", "O", "O", "O", "O", "O", "O", "O", "O", "O", "O", "O", "O", "O", "O", "O", "O", "O", "O", "O", "O", "O", "O", "O", "O", "O", "O", "O", "O", "O", "O", "O", "O", "Al", "Al", "Al", "Al", "Al", "Al", "Al", "Al", "Al", "Al", "Al", "Al", "Al", "Al", "Al", "Al", "Al", "Al", "Al", "Al", "Al", "Ga", "Ga", "Ga", "Ga", "Ga", "Ga", "Ga"], "cell": [[5.761, 0.0, 0.0], [-2.910677, 11.787965, 0.0], [0.0, 0.0, 21.03212]], "positions": [[0.144725, 1.853177, -0.010585], [0.108146, 1.816013, 3.106103], [0.102936, 1.819482, 6.204552], [0.148437, 1.842162, 9.363105], [2.670986, 1.876813, 3.11011], [2.674325, 1.872551, 6.204552], [2.674348, 1.87835, 9.349488], [0.058215, 5.956791, 0.041964], [0.086579, 5.940513, 3.114545], [0.084745, 5.93167, 6.204552], [0.057809, 5.878455, 9.310809], [2.864406, 6.141404, 3.113388], [2.860837, 6.135636, 6.204552], [2.838368, 6.113587, 9.255325], [0.088049, 9.781095, 0.044992], [0.150568, 9.799289, 3.107952], [0.150117, 9.795864, 6.204552], [0.146663, 9.793786, 9.308465], [2.632006, 9.826727, 3.105791], [2.62812, 9.835543, 6.204552], [2.63297, 9.868352, 9.292708], [1.352128, 11.750202, 1.576287], [1.35728, 11.731697, 4.653414], [1.361959, 11.749077, 7.765482], [1.486512, 3.792881, 1.563743], [1.483926, 3.790269, 4.653414], [1.492777, 3.783773, 7.768863], [1.526881, 3.755864, 10.952028], [4.350125, 3.883515, 1.553555], [4.33244, 3.910696, 4.653414], [4.327861, 3.881607, 7.775619], [-1.222965, 7.930103, 1.5246], [-1.252485, 7.94404, 4.653414], [-1.248409, 7.938686, 7.757711], [-1.261675, 7.883665, 10.861243], [1.276771, 8.051249, 1.514011], [1.291101, 8.042142, 4.653414], [1.286909, 8.045893, 7.76293], [-1.465321, 11.633967, 1.528901], [-1.470446, 11.649114, 4.653414], [-1.464617, 11.666061, 7.748656], [-1.437923, 11.707522, 10.850563], [2.979194, 4.024731, 0.004994], [2.975754, 4.026914, 3.098267], [2.97279, 4.01959, 6.204552], [2.980569, 4.018603, 9.34983], [-0.082516, 7.856071, 3.09927], [-0.076445, 7.84991, 6.204552], [-0.085441, 7.822739, 9.314999], [1.27332, 1.768562, 1.562146], [1.263636, 1.768057, 4.653414], [1.263935, 1.782736, 7.763704], [1.484428, 9.930364, 1.563539], [1.490759, 9.916997, 4.653414], [1.488117, 9.925098, 7.75795], [1.485702, 9.944094, 10.818997], [4.298408, 0.976742, 0.050186], [4.264864, 0.947764, 3.120792], [4.266563, 0.931609, 6.204552], [4.296353, 0.966043, 9.30713], [-1.501576, 10.6745, 3.097765], [-1.500142, 10.665137, 6.204552], [-1.490608, 10.700128, 9.30803], [0.046901, 4.940892, 1.569353], [0.043451, 4.934636, 4.653414], [0.039523, 4.915532, 7.745686], [2.89486, 7.158198, 1.588019], [2.889044, 7.122979, 4.653414], [2.886388, 7.133706, 7.739262], [2.875212, 7.043412, 10.828144], [0.169587, 1.800413, 12.305517], [0.172208, 1.83934, 15.218318], [0.174188, 1.79353, 18.118474], [2.766449, 1.994841, 12.30738], [2.764021, 2.012261, 15.218318], [2.759664, 1.993032, 18.128874], [2.673384, 1.884154, 0.01136], [0.066272, 5.960788, 12.303078], [0.044659, 5.925891, 15.218318], [0.069982, 5.969597, 18.104303], [2.81104, 5.878775, 12.261715], [2.805664, 5.862074, 15.218318], [2.81571, 5.896457, 18.163493], [2.830399, 6.106846, 0.102538], [0.0838, 9.771767, 12.304443], [0.086302, 9.775704, 15.218318], [0.083774, 9.773934, 18.115956], [2.680435, 9.924713, 12.291654], [2.678115, 9.948625, 15.218318], [2.683102, 9.9184, 18.129672], [2.665312, 9.914632, 0.061599], [4.262581, 0.001717, 10.868704], [4.262615, 0.067465, 13.763459], [4.261404, 0.073533, 16.671768], [4.252041, 0.002424, 19.534917], [1.567917, 3.786732, 13.769149], [1.567933, 3.783559, 16.671768], [1.522515, 3.770736, 19.454822], [4.219912, 3.927843, 11.019936], [4.117047, 3.961391, 13.789811], [4.115881, 3.944829, 16.671768], [4.234949, 3.9358, 19.392376], [-1.266606, 7.83859, 13.76236], [-1.265559, 7.843136, 16.671768], [-1.233046, 7.8823, 19.596828], [1.290056, 8.025207, 10.868708], [1.285676, 8.006031, 13.766024], [1.28239, 8.004406, 16.671768], [1.277134, 8.032496, 19.594179], [-1.413335, 11.700991, 13.755785], [-1.411081, 11.714432, 16.671768], [-1.442461, 11.67013, 19.610496], [2.927589, 3.968145, 12.3538], [2.924629, 3.976381, 15.218318], [2.922266, 3.982626, 18.081718], [-0.066611, 7.833249, 12.3138], [-0.074306, 7.811584, 15.218318], [-0.069549, 7.835932, 18.117995], [-0.058532, 7.855058, 0.037472], [1.341302, 1.784271, 10.838851], [1.36747, 1.797506, 13.756403], [1.371791, 1.814563, 16.671768], [1.34707, 1.77, 19.569672], [1.482419, 9.972371, 13.758522], [1.478532, 9.973402, 16.671768], [1.482151, 9.950088, 19.597269], [4.322589, 1.045492, 12.295222], [4.32765, 1.067733, 15.218318], [4.321215, 1.058493, 18.126206], [-1.481254, 10.703875, 12.298253], [-1.477327, 10.720232, 15.218318], [-1.482148, 10.712445, 18.129296], [-1.488858, 10.681445, 0.046537], [0.020217, 4.84945, 10.851252], [-0.017433, 4.827975, 13.75145], [-0.018378, 4.812423, 16.671768], [0.024804, 4.87901, 19.565109], [2.868063, 6.967844, 13.748149], [2.868701, 6.975542, 16.671768], [2.8871, 7.069645, 19.587437]]}}, "run_times": ["r²SCAN relaxation of a strained layer in the DFT code, 2 runs (20 atoms): 24 to 53 s each on 16 vCPUs (AMD EPYC, Intel Xeon).", "r²SCAN bands and permittivity of a strained layer in the DFT code, 2 runs (20 atoms): 60 to 76 s each on 16 vCPUs (AMD EPYC).", "r²SCAN, HSE06, dielectric-dependent hybrid and spin–orbit levels of a strained layer in the DFT code, 2 runs (20 atoms): 53 to 74 s each on 16 vCPUs (AMD EPYC).", "r²SCAN relaxation of the superlattice (140 atoms): 76 s on 16 vCPUs (AMD EPYC)."]}